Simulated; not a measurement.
{"formula": "Pr5Sn4", "space_group": "Pnma", "property": "relaxed structure and formation energy", "method": {"name": "r²SCAN", "program": "our DFT code", "known_error": "On compounds of trivalent lanthanides with 4f in the core in our tests, it missed measured volumes by 1.5% and five formation enthalpies by 0.1 eV per atom on average. Its competing phases and elements may have used any of our builds. Put on one zero, their energies agreed within 0.13 meV per atom in nine of ten, but about one magnetic run in fifty ended in another state."}, "notes": ["A learned potential took the relaxation's first steps, and DFT finished it. No distortion of lower symmetry was looked for, except any that an order of spins or orbitals brings, so the crystal may be unstable against one.", "The values with spin–orbit coupling rest on a further run, with no atom moved and the spins started along c. All the others leave it out. The coupling's change in the states at the Fermi level is from a coarse mesh of k-points, which in our tests left it up to 0.06 per eV per atom off.", "The hull is built from a list of measured and predicted phases of these elements, in the same method. Most of those were relaxed by a learned potential and then loosely by DFT, which in a few left the potential's cell as it was.", "The states at the Fermi level are averaged over about 0.1 eV.", "A label such as Pr1 counts that element's sites, in the structure's order.", "The formation energy is relative to double hcp Pr and grey Sn.", "Pr is calculated as trivalent, with its 4f electrons held in the core, so their moment and levels are left out. Its PAW file is pslibrary's, regenerated with an added f projector that was set by agreement with VASP.", "Holding 4f in the core leaves false steps in formation energy from one lanthanide to the next. The energy above the hull mostly cancels these steps. r²SCAN puts grey tin, the reference for Sn, about 0.1 eV per atom too far below white tin, the metal (against the real difference in Mehl et al., arXiv:2010.07168). So a metal's formation energy can be about 0.1 eV too high for each Sn atom, as our fit to measured intermetallics also finds, with a wide scatter. That changes its energy above the hull only where elemental Sn is a competing phase. A frozen 4f shell overstates the lanthanides' contraction.", "Its values with spin–orbit coupling are our DFT code's without it, plus the changes that VASP finds in r²SCAN, since our DFT code can't add it with our PAW files that hold 4f electrons in the core."], "caution": "Some of these results are doubtful; see the notes after them.", "values": {"formation_energy_eV_per_atom": -0.891, "energy_above_hull_meV_per_atom": 3, "band_gap_eV": 0.0, "states_at_fermi_level_per_eV_per_atom": 0.44, "unenhanced_sommerfeld_coefficient_mJ_per_K2_per_mol_of_atoms": 1.04, "density_g_per_cm3": 6.77, "volume_Å3_per_atom": 32.12, "magnetic_order_without_4f_moments": "ferromagnetic", "kind_of_order_is_decided_in_this_method": false, "net_moment_without_4f_moments_μB_per_formula_unit": 0.63, "formation_energy_with_spin_orbit_eV_per_atom": -0.889, "band_gap_with_spin_orbit_eV": 0.0, "states_at_fermi_level_with_spin_orbit_per_eV_per_atom": 0.47, "dimensions_of_bonding": 3, "is_polar": false, "nearest_neighbours_Å": {"Sn–Sn": 3.01, "Pr–Sn": 3.18}, "neighbours": {"Pr1": "6 Sn at 3.28 to 3.42 Å and 8 Pr at 3.76 to 3.95 Å", "Pr2": "7 Sn (6 at 3.28 to 3.52 and 1 at 4.06 Å) and 3 Pr (1 at 3.85, 1 at 3.91 and 1 at 3.95 Å)", "Pr3": "6 Sn at 3.18 to 3.36 Å and 3 Pr (1 at 3.76 and 2 at 3.85 Å)", "Sn1": "1 Sn at 3.01 Å and 8 Pr at 3.28 to 3.48 Å", "Sn2": "1 Sn at 3.01 Å and 8 Pr at 3.28 to 3.50 Å", "Sn3": "8 Pr (7 at 3.18 to 3.52 and 1 at 4.06 Å) and 1 Sn at 4.06 Å"}, "lowest_mixture_of_other_formulas": [{"formula": "Pr4Sn3", "space_group": "I-43d", "share_of_atoms": 0.778, "formation_energy_eV_per_atom": -0.891, "structure_is_by_analogy": true}, {"formula": "PrSn", "space_group": "Cmcm", "share_of_atoms": 0.222, "formation_energy_eV_per_atom": -0.905, "structure_is_by_analogy": true}], "energy_above_that_mixture_meV_per_atom": 3}, "structure": {"cell": {"a": 8.428, "b": 16.118, "c": 8.513}, "sites": [["Pr", "4c", 0.2137, 0.25, 0.0029], ["Pr", "8d", 0.0334, 0.1024, 0.6778], ["Pr", "8d", 0.1155, 0.6169, 0.8383], ["Sn", "4c", 0.0861, 0.25, 0.3848], ["Sn", "4c", 0.3356, 0.25, 0.6374], ["Sn", "8d", 0.2239, 0.044, 0.029]], "relaxed_in": "r²SCAN", "before_relaxation": {"source": "a calculated one from the Materials Project", "space_group": "Pnma", "cell": {"a": 8.349, "b": 16.179, "c": 8.543}, "sites": [["Pr", "4c", 0.1975, 0.25, 0.0007], ["Pr", "8d", 0.0189, 0.0995, 0.6828], ["Pr", "8d", 0.1316, 0.6198, 0.8356], ["Sn", "4c", 0.0682, 0.25, 0.3836], ["Sn", "4c", 0.3211, 0.25, 0.6423], ["Sn", "8d", 0.2099, 0.0429, 0.0326]]}}, "notes_on_the_results": {"notes": ["Its only moments lie outside the 4f shells of Pr. The real crystal's order would be set by the 4f moments, which are left out.", "An estimate puts this formula's other structure higher. It rests on a stored DFT result in VASP's r²SCAN, shifted by a fit to the scale of our DFT code's r²SCAN. Only the shift depends on a structure that a learned potential relaxed. The nearest is in space group P4_12_12, and is estimated to lie about 5 meV per atom higher.", "The relaxed crystal is itself among the listed phases, one from the Materials Project, and the Materials Project or the COD lists a sample in its space group.", "The magnetic order is undecided, since a rougher run with opposed spins, which are slight within the atomic spheres, ended near or below parallel spins and wasn't followed up. DFT often gives a metal weak moments, outside its 4f shells, that the real one lacks, so this one's may not be real. In the real crystal, ordered 4f spins can induce such weak moments, and set their order."]}, "run_times": {"relaxation_and_ground_state": ["The learned potential PET-OMat, first guess at the structure, which DFT may not use (36 atoms): 7 s on 4 vCPUs (AMD EPYC).", "Our DFT code, r²SCAN single point, 12 runs: from 22 s (36 atoms, 8 k-points, spin-polarised) to 8.7 min (72 atoms, 16 k-points, spin-polarised, light settings) on 16 vCPUs, summing to 26 min.", "Our DFT code, r²SCAN relaxation, 2 runs (36 atoms, 48 k-points, 6 steps): 74 s and 3.1 min (spin-polarised) on 16 vCPUs (Intel Xeon).", "Our DFT code, r²SCAN single point with band energies (36 atoms, 72 k-points, bands at 72 k-points, spin-polarised): 4.0 min on 16 vCPUs (Intel Xeon)."]}}